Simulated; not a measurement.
{"film": "amorphous In–Ga–Zn oxide (In:Ga:Zn = 3:2:1)", "defect": "two H in an oxygen vacancy", "method": "Plane-wave PAW DFT in VASP 6.6.1, with the potentials In_d, Ga_d_GW, Zn, O and H, at 450 eV, in a periodic amorphous cell of about 72 metal atoms, made self-consistent at the one k-point (¼, ¼, ¼). Each run begins with a rough one in PBEsol, which in a charged cell gives a BRMIX warning, as it starts from neutral atoms. Every run is a single point at a structure that r²SCAN relaxed in our DFT code, in a cell that a learned potential had quenched. A defect's structure is a minimum from a search about one site. It needn't be the lowest there, nor its charge the stable one. The cell has one defect for about 100 O, and a uniform background cancels any charge. Its O are matched to the perfect film's by the least movement, which also names any vacant site, and a distance from the defect is from the nearest of that site and its H. r²SCAN and LAK are meta-GGAs, and HSE06 is a screened hybrid. A quadrupole coupling, as NMR sees it, is C_Q = eQV_zz/h, where V_zz is the largest principal value in size of the electric field gradient at the nucleus, with the atoms at rest and no spin. η is that tensor's asymmetry, from 0 to 1, and near 1 the sign of C_Q means little. Q is 2.85783 for ²H, −25.58 for ¹⁷O, 772 for ¹¹⁵In, 107 for ⁷¹Ga and 122 for ⁶⁷Zn, in mb (Pyykkö, Mol. Phys. 116, 1328, 2018), the last good to 8%. The cores are frozen, so their polarisation is left out. The atoms described are any H, any hydroxyl's O, the nearest metal to any H on metal and, where electrons are trapped, the nearby metal or pair of metals whose spheres gain most s electrons in r²SCAN. Beside an H, those must also match the metals that hold the electrons in our DFT code. If that leaves no O or no metal, the most changed one is added, which is that within 4 Å whose 1s level the defect moves most, up or down. In, Ga and Zn count as bonded to O within 2.65, 2.35 and 2.5 Å, and to H within 2.45, 2.2 and 2.25, and H to O within 1.3.", "film's_making": "The film is modelled by 8 cubic, periodic and stoichiometric cells of 174 atoms, with no surface and no hydrogen of their own. A learned potential cooled each from a melt, at 10 K/ps from 1,900 to 700 K, at no pressure. r²SCAN relaxed the cells to zero pressure, though a cube keeps a shear stress of about 1 GPa, and aged them: it put a vacancy (neutral, and +2) or a proton at each O, or a hydride beside each metal atom, relaxed, undid that and relaxed again, and kept any form that was over 0.04 eV lower with no O–O or metal–metal bond. A wider search can still find lower ones. A sputtered or ALD film isn't made so, and its structure may differ.", "known_errors": "Against PySCF's r²SCAN with all electrons in 11 small molecules, the gradients at In, Ga and Zn were on average 10 to 12% too small with the usual potentials, and 2 to 4% with semicore ones, which free the next s and p shells. With either they were about 4% too small at O, and 3% too large at H. In four cells of amorphous InGaZnO₄, semicore potentials raised In's by 10%, Ga's by 9% and Zn's by 4%. No value here is corrected for that. In five defects' cells with the usual potentials, a cutoff of 600 eV or four k-points moved an element's in r²SCAN by under 1% on average. No larger cell was tried, and no second code has repeated a film.", "lab_check": "Against seven measured couplings of Zn, Ga and O in crystalline oxides and hydroxides, r²SCAN's median miss was 20%, which misses our bar of 15%, LAK's 20% and HSE06's 18%. r²SCAN's were 20 to 26% too small at three Ga, 43% at the one Zn, and up to 17% too large at three O. With semicore potentials, which we tried afterwards, its median miss was 18%. We found none at In or H, or in a film.", "series": "Quadrupole couplings: pairs of H in oxygen vacancies in amorphous In–Ga–Zn oxide (In:Ga:Zn = 3:2:1)", "cell": {"name": "cell 8, site 126", "atoms_with_no_defect": "In36 Ga24 Zn12 O102", "side_Å": 13.08, "film's_density_g/cm³": 6.15}, "charge": "+2", "hydrogen_is": "one H on metal and a hydroxyl", "metals_about_the_vacant_site_in_the_perfect_film": "InGa2", "atoms_within_4_Å_of_the_defect_or_described_below,_by_their_numbers_in_this_cell,_xyz_in_Å": "the vacant site: -3.19 -1.90 1.72; H 173: 0.00 0.00 0.00; H 174: -1.42 -2.88 2.21; O 147: -1.78 -3.39 3.06; O 93: -0.82 -2.05 1.26; Ga 56: -0.28 -0.31 -1.47; Ga 49: -3.74 -3.85 2.97; Ga 50: -1.03 -0.45 2.10; O 155: -3.77 -4.20 1.09; In 11: -3.97 0.08 0.35; Ga 41: -1.18 -5.11 3.46; In 15: 0.93 -3.13 1.16; O 135: -2.36 0.59 1.52; O 171: 2.57 0.32 0.66; O 131: 0.46 0.63 2.57; O 132: -3.94 -2.44 4.25; O 170: -1.28 -0.77 3.96; O 118: -0.46 1.29 -2.45; O 120: 0.68 -4.67 2.73; O 142: -4.23 -1.60 -0.89; O 80: 1.30 -0.78 -2.45; O 79: -5.70 -0.47 1.48; In 27: 0.41 -2.27 4.48; O 75: -1.49 -1.48 -2.12; O 141: 1.13 2.90 0.18; Ga 36: 2.14 -0.22 2.30; In 5: -3.49 -3.58 -0.96; Zn 68: 0.54 2.70 -1.60; In 19: 2.99 -0.58 -1.17; Ga 42: -2.52 -1.65 5.03; O 74: 1.71 -2.01 2.83; In 21: -6.47 -2.16 2.29; O 123: -3.14 -5.45 3.71; In 2: 0.32 2.80 2.01; O 151: 2.41 -2.54 -0.23; O 157: -5.70 -3.96 3.15; O 119: -1.31 -6.45 2.16; O 144: -1.20 -2.74 5.86; O 97: 0.75 -4.88 -0.06; Zn 66: -3.02 -6.11 1.25; O 158: -3.29 1.11 -1.46; O 99: -1.57 -4.16 -1.51; In 9: 3.10 2.42 0.53", "nuclei": [{"nucleus": "²H of atom 173", "is": "an H on metal", "neighbours_(and_how_many_O_each_metal_has)": "Ga at 1.53 Å (3 O); nearest O at 2.54 and 2.67 Å", "C_Q_MHz": {"r²SCAN": 0.09, "LAK": 0.094, "HSE06": 0.09}, "η": {"r²SCAN": 0.02, "LAK": 0.02, "HSE06": 0.02}}, {"nucleus": "²H of atom 174", "is": "a hydroxyl's H", "neighbours_(and_how_many_O_each_metal_has)": "nearest O at 1.054 and 1.40 Å; its O has Ga at 1.86 Å (5 O), Ga at 2.02 Å (5 O)", "C_Q_MHz": {"r²SCAN": 0.098, "LAK": 0.092, "HSE06": 0.096}, "η": {"r²SCAN": 0.13, "LAK": 0.14, "HSE06": 0.13}}, {"nucleus": "¹⁷O of atom 147", "is": "a hydroxyl's O", "neighbours_(and_how_many_O_each_metal_has)": "Ga at 1.86 Å (5 O), Ga at 2.02 Å (5 O); H at 1.054 Å", "from_the_defect_Å": 1.05, "in_the_perfect_film": "Ga at 1.92 Å (5 O), Ga at 2.20 Å (5 O), In at 2.20 Å (6 O), In at 2.30 Å (6 O)", "moved_from_there_Å": 1.02, "in_the_perfect_film_in_r²SCAN": {"C_Q_MHz": 3.31, "η": 0.74}, "C_Q_MHz": {"r²SCAN": 3.35, "LAK": -3.43, "HSE06": 3.42}, "η": {"r²SCAN": 0.97, "LAK": 0.94, "HSE06": 0.95}}, {"nucleus": "⁷¹Ga of atom 56", "is": "the nearest metal to an H on metal", "neighbours": "O at 1.81, 1.88 and 1.92 Å; H at 1.53 Å; nearest metal Zn at 2.75 Å", "from_the_defect_Å": 1.53, "in_the_perfect_film": "O at 1.83, 1.84, 1.86 and 1.95 Å; nearest metal Zn at 2.87 Å", "moved_from_there_Å": 0.56, "in_the_perfect_film_in_r²SCAN": {"C_Q_MHz": 23.9, "η": 0.71}, "C_Q_MHz": {"r²SCAN": -33.5, "LAK": -33.2, "HSE06": -34.1}, "η": {"r²SCAN": 0.71, "LAK": 0.72, "HSE06": 0.72}}], "other_atoms_within_4_Å": {"columns": "the atom (and its neighbours), its distance from the defect in Å, C_Q in MHz in the perfect film in r²SCAN, the same here in r²SCAN, LAK and HSE06, and η here in r²SCAN", "rows": ["O 93 (InGa, was InGa2) 1.40 6.00 -4.99 -4.69 -5.18 0.63", "Ga 49 (5 O) 2.38 20.5 9.7 9.8 10.2 0.87", "Ga 50 (4 O, was 5 O) 2.38 3.2 20.9 21.1 21.8 0.73", "O 155 (In2GaZn) 2.46 -2.57 -3.86 -3.58 -4.08 0.69", "In 11 (5 O, was 6 O) 2.53 -160 153 151 160 0.98", "Ga 41 (5 O) 2.56 6.6 11.6 11.8 12.1 0.67", "In 15 (5 O, was 6 O) 2.58 136 -154 -150 -163 0.78", "O 135 (In2Ga) 2.63 3.77 5.38 4.93 5.65 0.36", "O 171 (In2Ga) 2.67 4.80 5.68 5.28 5.89 0.57", "O 131 (In2Ga2, was In2Ga) 2.69 4.15 2.41 2.32 2.45 0.31", "O 132 (InGa2) 2.70 5.03 4.09 -3.80 4.31 1.00", "O 170 (In2Ga2) 2.74 -3.09 -2.95 -2.76 -3.05 0.19", "O 118 (InGaZn2, was GaZn2) 2.80 -4.38 -1.38 -1.40 -1.48 0.31", "O 120 (In3Ga) 2.80 -2.14 1.38 1.33 -1.48 1.00", "O 142 (In4) 2.82 2.83 3.12 2.93 3.25 0.56", "O 80 (InGa2Zn) 2.88 -2.71 -2.25 -2.14 2.35 0.91", "O 79 (In3) 2.89 4.37 4.65 4.24 4.94 0.60", "In 27 (5 O, was 6 O) 2.97 -133 181 180 193 0.45", "O 75 (InGa2) 2.99 5.43 5.60 5.29 5.78 0.47", "O 141 (In2Zn) 3.11 4.19 5.20 4.79 5.43 0.51", "Ga 36 (4 O) 3.15 20.7 26.5 26.4 27.2 0.89", "In 5 (5 O) 3.18 160 113 111 120 0.71", "Zn 68 (4 O) 3.18 16.4 17.9 18.2 18.3 0.55", "In 19 (6 O) 3.26 199 152 150 159 0.88", "Ga 42 (4 O) 3.26 -15.2 -16.0 -16.0 -16.6 0.57", "O 74 (In3Ga) 3.30 -1.63 -2.44 -2.34 -2.50 0.56", "In 21 (5 O) 3.34 -301 -204 -202 -216 0.78", "O 123 (InGa2) 3.44 5.61 4.14 3.92 4.31 0.68", "In 2 (6 O) 3.46 314 -310 -308 -330 0.40", "O 151 (In2Ga2) 3.51 -2.58 -2.91 -2.72 -3.11 0.15", "O 157 (In3Ga) 3.55 3.13 2.90 2.80 2.97 0.41", "O 119 (In2GaZn) 3.57 1.81 1.27 1.28 1.22 0.60", "O 144 (In2GaZn) 3.66 -2.78 2.90 2.73 3.05 0.59", "O 97 (In2Ga2) 3.72 3.07 2.64 2.46 2.74 0.65", "Zn 66 (4 O) 3.73 -19.9 -19.8 -20.0 -20.5 0.38", "O 158 (In4) 3.76 3.26 3.33 3.04 3.58 0.62", "O 99 (InGa2) 3.94 6.14 6.10 5.68 6.32 0.09", "In 9 (6 O) 3.96 147 132 130 140 0.82"]}, "run_times": ["r²SCAN ground state, with core levels and field gradients, in VASP, 2 runs (174 to 175 atoms): 554 to 703 s each on 16 vCPUs (AMD EPYC, Intel Xeon).", "LAK ground state, with core levels and field gradients, in VASP (175 atoms): 941 s on 16 vCPUs (AMD EPYC).", "HSE06 ground state, with core levels and field gradients, in VASP (175 atoms): 4,094 s on 16 vCPUs (AMD EPYC)."]}